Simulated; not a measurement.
{"material": "ScCu₂Ga on InGaAs₂(001)", "family": "metallic compounds on III–V and II–VI semiconductors", "design": {"semiconductor": "InGaAs2", "face": "(001)", "contact": "ScCu2Ga"}, "name": "ScCu₂Ga on InGaAs₂(001)", "semiconductor": "InGaAs2", "semiconductor_face": "(001)", "contact": "ScCu2Ga", "contact_structure": "relaxed from COD 1524876", "contact_space_group": "Fm-3m", "spin": "none, so any magnetic order is left out", "terminating_element": null, "segregated_element": null, "method": "Periodic cells of alternating semiconductor and contact, each with two interfaces and its own orientation of the contact, which takes the strain. The learned potential PET-MAD chose each cell's endings and arrangement. Our DFT code then relaxed all but the semiconductor's middle in r²SCAN (PAW, 480 eV). A barrier joins r²SCAN's Fermi level to the bulk's HSE06 band edges through the electrostatic potential in that middle, with spin–orbit coupling in the valence edge. It and the interface energy are means of the cell's two interfaces. The interface energy is against the bulk semiconductor and the strained contact, whose strain energy is the learned potential's, at the chemical potentials given, and against the pure element for any added atoms. A relaxation has settled once its forces are under 0.12 eV/Å and the next step promises under 0.03 eV, or once they are under 0.35 eV/Å and two steps have gained under 0.03 eV.", "check_against_measurements": {"summary": "This method failed its comparison with measurements on such contacts. Against 47 published barriers of cleanly laid contacts on III–V crystals, nearly all pure metals and two on an antimony-covered face, it was 0.30 eV off (root mean square), and 0.19 eV too low on average. The difference between two contacts on one crystal was 0.22 eV off, which is worse than the 0.17 eV of predicting none, though the difference between two semiconductors under one metal did beat that. These compounds, the ordered alloys and interface energies are unchecked. So these values are this method's, and aren't known to be a real contact's.", "properties": {}}, "notes": ["arsenic's chemical potential is against its layers as r²SCAN relaxed them, which lie much further apart than in grey arsenic", "every interface is clean and at 0 K; the search lets the outer 3 to 4 Å of each crystal mix, which for a reactive metal can take up most or all of the contact, as that may be only 11 Å thick", "the search is short and can miss the lowest arrangement, and the barriers have no image lowering or band bending", "the k-mesh is shifted to leave out the zone's centre, so states at a band's very edge aren't sampled; a negative barrier means that the Fermi level lies in the band, and its size is rough", "VASP supplied the band edges' small steps from the k-mesh to the true extrema, and the spin–orbit shift", "InGaAs₂ is an ordered crystal, which stands for the alloy with equal parts"], "caution": "Some of these results are doubtful; see the notes after them.", "electron_barrier_eV": -0.36, "hole_barrier_eV": 0.88, "hse06_band_gap_eV": 0.52, "interface_energy_J_per_m2": -0.15, "values_are": "means over the cells", "cells_without_a_result": 0, "barrier_standard_error_eV": 0.08, "barrier_standard_error_is": "from the 0.14 eV by which such a contact's cells usually scatter", "chemical_potentials_against_the_elements_eV": {"In": -0.53, "Ga": -0.53, "As": -0.26, "Sc": -0.55, "Cu": -0.28}, "cells": [{"contact_face": "(100)", "contact_strains_percent": [-4.2, -4.2], "area_angstrom2": 69.0, "formula": "As40Cu32Ga40In16Sc24", "electron_barrier_eV": -0.47, "hole_barrier_eV": 0.99, "interface_energy_J_per_m2": -0.39, "k_mesh": [4, 4, 1], "largest_force_eV_per_angstrom": 0.066, "relaxation_settled": true, "thickest_mixed_layer_angstrom": 0.2, "contact_atoms": 76, "contact_atoms_over_3.6_angstrom_from_the_semiconductors": 56, "structure_from_the_learned_potential": {"lattice_angstrom": [[8.308, 0.0, 0.0], [0.0, 8.308, 0.0], [-0.008, 4.14, 44.525]], "species": ["Ga", "Ga", "Ga", "Sc", "Sc", "Ga", "Sc", "Sc", "Cu", "Cu", "Cu", "Cu", "Cu", "Cu", "Cu", "Cu", "Ga", "Ga", "Ga", "Ga", "Sc", "Sc", "Sc", "Sc", "As", "As", "As", "As", "Sc", "Sc", "Ga", "Ga", "Ga", "Ga", "As", "As", "As", "As", "In", "In", "In", "In", "As", "As", "As", "As", "Ga", "Ga", "Ga", "Ga", "As", "As", "As", "As", "In", "In", "In", "In", "As", "As", "As", "As", "Ga", "Ga", "Ga", "Ga", "As", "As", "As", "As", "In", "In", "In", "In", "As", "As", "As", "As", "Ga", "Ga", "Ga", "Ga", "As", "As", "As", "As", "In", "In", "In", "In", "As", "As", "As", "As", "Ga", "Ga", "Ga", "Ga", "Sc", "Sc", "As", "As", "As", "As", "Sc", "Sc", "Sc", "Sc", "Ga", "Ga", "Ga", "Ga", "Cu", "Cu", "Cu", "Cu", "Cu", "Cu", "Cu", "Cu", "Ga", "Ga", "Ga", "Ga", "Sc", "Sc", "Sc", "Sc", "Cu", "Cu", "Cu", "Cu", "Cu", "Cu", "Cu", "Cu", "Sc", "Ga", "Sc", "Ga", "Sc", "Ga", "Sc", "Ga", "Cu", "Cu", "Cu", "Cu", "Cu", "Cu", "Cu", "Cu"], "cartesian_positions_angstrom": [[2.079, 6.236, -19.031], [2.079, 2.082, -19.026], [6.234, 2.081, -18.988], [4.097, 4.157, -19.024], [4.097, 8.311, -19.023], [6.234, 6.235, -18.987], [0.061, 8.31, -19.024], [0.06, 4.16, -19.023], [6.23, 4.154, -17.489], [6.231, 0.007, -17.489], [3.996, 2.08, -17.34], [3.987, 6.233, -17.338], [0.166, 2.081, -17.338], [0.179, 6.236, -17.332], [2.078, 4.163, -17.13], [2.078, 0.002, -17.129], [8.219, 4.158, -15.909], [8.219, 8.314, -15.908], [4.245, 8.311, -15.908], [4.245, 4.157, -15.908], [6.233, 6.235, -15.734], [6.233, 2.081, -15.727], [2.08, 2.085, -15.298], [2.08, 6.239, -15.29], [4.21, 2.085, -13.493], [8.253, 2.086, -13.492], [4.212, 6.239, -13.491], [8.252, 6.24, -13.49], [6.232, 8.312, -13.428], [6.232, 4.162, -13.428], [0.146, 4.164, -11.893], [0.146, 0.012, -11.893], [4.01, 4.163, -11.897], [4.01, 8.32, -11.897], [6.231, 4.154, -10.564], [6.232, 0.001, -10.564], [2.08, 4.16, -10.452], [2.08, 8.315, -10.452], [6.233, 6.233, -8.943], [6.233, 2.079, -8.943], [2.078, 2.083, -8.832], [2.078, 6.237, -8.832], [-0.026, 6.232, -7.308], [8.282, 2.078, -7.308], [4.184, 6.232, -7.308], [4.184, 2.078, -7.308], [0.0, 0.0, -5.92], [8.308, 4.154, -5.92], [4.154, 0.0, -5.92], [4.154, 4.154, -5.92], [6.231, 8.308, -4.557], [6.231, 4.154, -4.557], [2.077, 0.0, -4.557], [2.077, 4.154, -4.557], [6.231, 6.231, -2.96], [6.231, 2.077, -2.96], [2.077, 6.231, -2.96], [2.077, 2.077, -2.96], [0.0, 6.231, -1.363], [8.308, 2.077, -1.363], [4.154, 6.231, -1.363], [4.154, 2.077, -1.363], [0.0, 0.0, 0.0], [8.308, 4.154, 0.0], [4.154, 0.0, 0.0], [4.154, 4.154, 0.0], [6.231, 8.308, 1.363], [6.231, 4.154, 1.363], [2.077, 0.0, 1.363], [2.077, 4.154, 1.363], [6.231, 6.231, 2.96], [6.231, 2.077, 2.96], [2.077, 6.231, 2.96], [2.077, 2.077, 2.96], [0.0, 6.231, 4.557], [8.308, 2.077, 4.557], [4.154, 6.231, 4.557], [4.154, 2.077, 4.557], [0.0, 0.0, 5.92], [8.308, 4.154, 5.92], [4.154, 0.0, 5.92], [4.154, 4.154, 5.92], [6.231, 8.303, 7.308], [6.231, 4.148, 7.308], [2.077, -0.006, 7.307], [2.077, 4.149, 7.308], [2.14, 2.071, 8.888], [6.294, 6.225, 8.888], [6.158, 2.072, 8.89], [2.003, 6.227, 8.89], [4.149, 6.218, 10.407], [8.304, 2.063, 10.407], [4.149, 2.065, 10.599], [8.303, 6.219, 10.599], [4.147, 8.081, 11.911], [8.302, 3.927, 11.911], [4.151, 4.361, 11.92], [8.305, 0.206, 11.92], [4.154, 2.065, 13.391], [8.309, 6.219, 13.391], [2.07, 4.144, 13.469], [6.224, 8.298, 13.468], [6.23, 4.14, 13.47], [2.076, 8.294, 13.471], [1.974, 2.065, 15.512], [6.128, 6.219, 15.51], [2.168, 6.219, 15.531], [6.323, 2.065, 15.529], [8.303, 8.228, 15.886], [8.303, 4.21, 15.883], [4.149, 4.074, 15.885], [4.149, 0.056, 15.883], [8.314, 2.066, 17.3], [4.159, 6.22, 17.3], [4.131, 2.065, 17.331], [8.287, 6.219, 17.331], [2.073, 0.002, 17.351], [2.072, 4.128, 17.351], [6.226, 8.282, 17.349], [6.227, 4.155, 17.35], [6.224, 2.065, 18.95], [2.07, 6.219, 18.96], [2.071, 2.065, 18.987], [6.225, 6.219, 18.977], [4.149, 4.152, 19.016], [8.301, -0.002, 19.016], [4.15, 8.287, 19.018], [8.302, 4.133, 19.018], [6.225, 4.135, 20.619], [4.158, 6.22, 20.637], [6.225, 8.303, 20.619], [4.172, 2.066, 20.619], [2.071, 4.149, 20.608], [8.292, 6.22, 20.619], [2.07, 8.289, 20.608], [8.278, 2.065, 20.637], [2.075, 2.066, 22.223], [8.295, 4.145, 22.252], [2.068, 6.22, 22.234], [8.295, 8.297, 22.252], [6.223, 2.066, 22.279], [4.156, 4.143, 22.252], [6.229, 6.22, 22.268], [4.156, 8.298, 22.253], [4.14, 2.066, 23.891], [2.071, 4.141, 23.832], [4.144, 6.219, 23.888], [2.07, 8.299, 23.833], [8.312, 2.066, 23.885], [6.225, 4.145, 23.927], [8.307, 6.221, 23.892], [6.226, 8.294, 23.927]]}, "structure_relaxed_in_r2scan": {"lattice_angstrom": [[8.308, 0.0, 0.0], [0.0, 8.308, 0.0], [-0.006, 4.138, 44.555]], "species": ["Ga", "Ga", "Ga", "Sc", "Sc", "Ga", "Sc", "Sc", "Cu", "Cu", "Cu", "Cu", "Cu", "Cu", "Cu", "Cu", "Ga", "Ga", "Ga", "Ga", "Sc", "Sc", "Sc", "Sc", "As", "As", "As", "As", "Sc", "Sc", "Ga", "Ga", "Ga", "Ga", "As", "As", "As", "As", "In", "In", "In", "In", "As", "As", "As", "As", "Ga", "Ga", "Ga", "Ga", "As", "As", "As", "As", "In", "In", "In", "In", "As", "As", "As", "As", "Ga", "Ga", "Ga", "Ga", "As", "As", "As", "As", "In", "In", "In", "In", "As", "As", "As", "As", "Ga", "Ga", "Ga", "Ga", "As", "As", "As", "As", "In", "In", "In", "In", "As", "As", "As", "As", "Ga", "Ga", "Ga", "Ga", "Sc", "Sc", "As", "As", "As", "As", "Sc", "Sc", "Sc", "Sc", "Ga", "Ga", "Ga", "Ga", "Cu", "Cu", "Cu", "Cu", "Cu", "Cu", "Cu", "Cu", "Ga", "Ga", "Ga", "Ga", "Sc", "Sc", "Sc", "Sc", "Cu", "Cu", "Cu", "Cu", "Cu", "Cu", "Cu", "Cu", "Sc", "Ga", "Sc", "Ga", "Sc", "Ga", "Sc", "Ga", "Cu", "Cu", "Cu", "Cu", "Cu", "Cu", "Cu", "Cu"], "cartesian_positions_angstrom": [[2.08, 6.236, -19.031], [2.075, 2.081, -19.033], [6.234, 2.082, -18.98], [4.123, 4.157, -19.02], [4.123, 8.314, -19.02], [6.23, 6.236, -18.983], [0.031, 8.31, -19.019], [0.031, 4.161, -19.019], [6.23, 4.158, -17.442], [6.231, 0.006, -17.442], [4.005, 2.082, -17.338], [4.008, 6.235, -17.342], [0.145, 2.081, -17.344], [0.159, 6.236, -17.335], [2.077, 4.161, -17.174], [2.077, 0.004, -17.174], [8.253, 4.156, -15.928], [8.253, 8.316, -15.928], [4.209, 8.311, -15.927], [4.209, 4.161, -15.927], [6.234, 6.236, -15.697], [6.23, 2.082, -15.695], [2.075, 2.082, -15.32], [2.082, 6.236, -15.316], [4.208, 2.083, -13.528], [8.253, 2.082, -13.525], [4.21, 6.237, -13.524], [8.254, 6.236, -13.527], [6.23, 8.313, -13.397], [6.23, 4.161, -13.397], [0.144, 4.159, -11.898], [0.144, 0.006, -11.898], [4.01, 4.159, -11.898], [4.01, 8.315, -11.897], [6.231, 4.156, -10.535], [6.231, 0.002, -10.535], [2.077, 4.158, -10.45], [2.077, 8.312, -10.45], [6.231, 6.233, -8.95], [6.231, 2.079, -8.951], [2.077, 2.08, -8.843], [2.077, 6.234, -8.843], [-0.028, 6.232, -7.291], [8.28, 2.078, -7.291], [4.182, 6.232, -7.291], [4.182, 2.078, -7.291], [0.0, 0.0, -5.92], [8.308, 4.154, -5.92], [4.154, 0.0, -5.92], [4.154, 4.154, -5.92], [6.231, 8.308, -4.557], [6.231, 4.154, -4.557], [2.077, 0.0, -4.557], [2.077, 4.154, -4.557], [6.231, 6.231, -2.96], [6.231, 2.077, -2.96], [2.077, 6.231, -2.96], [2.077, 2.077, -2.96], [0.0, 6.231, -1.363], [8.308, 2.077, -1.363], [4.154, 6.231, -1.363], [4.154, 2.077, -1.363], [0.0, 0.0, 0.0], [8.308, 4.154, 0.0], [4.154, 0.0, 0.0], [4.154, 4.154, 0.0], [6.231, 8.308, 1.363], [6.231, 4.154, 1.363], [2.077, 0.0, 1.363], [2.077, 4.154, 1.363], [6.231, 6.231, 2.96], [6.231, 2.077, 2.96], [2.077, 6.231, 2.96], [2.077, 2.077, 2.96], [0.0, 6.231, 4.557], [8.308, 2.077, 4.557], [4.154, 6.231, 4.557], [4.154, 2.077, 4.557], [0.0, 0.0, 5.92], [8.308, 4.154, 5.92], [4.154, 0.0, 5.92], [4.154, 4.154, 5.92], [6.231, 8.305, 7.285], [6.231, 4.151, 7.285], [2.077, -0.003, 7.285], [2.077, 4.151, 7.285], [2.14, 2.073, 8.888], [6.294, 6.228, 8.888], [6.165, 2.073, 8.889], [2.011, 6.227, 8.889], [4.153, 6.223, 10.398], [8.308, 2.069, 10.398], [4.152, 2.068, 10.552], [8.306, 6.223, 10.552], [4.154, 8.081, 11.913], [8.308, 3.927, 11.913], [4.154, 4.364, 11.913], [8.308, 0.21, 11.912], [4.157, 2.069, 13.338], [8.312, 6.223, 13.338], [2.079, 4.148, 13.507], [6.233, 8.302, 13.502], [6.233, 4.142, 13.503], [2.079, 8.296, 13.507], [1.981, 2.066, 15.51], [6.134, 6.22, 15.508], [2.159, 6.22, 15.526], [6.315, 2.066, 15.524], [8.304, 8.25, 15.918], [8.304, 4.19, 15.919], [4.147, 4.096, 15.918], [4.147, 0.035, 15.919], [8.311, 2.066, 17.315], [4.158, 6.22, 17.316], [4.136, 2.065, 17.315], [8.288, 6.219, 17.315], [2.071, 0.0, 17.351], [2.071, 4.131, 17.351], [6.226, 8.285, 17.346], [6.226, 4.154, 17.346], [6.233, 2.065, 18.961], [2.08, 6.22, 18.976], [2.061, 2.065, 18.997], [6.217, 6.22, 18.983], [4.149, 4.142, 19.012], [8.301, -0.012, 19.012], [4.149, 8.298, 19.013], [8.301, 4.143, 19.013], [6.225, 4.134, 20.62], [4.152, 6.219, 20.633], [6.225, 8.304, 20.62], [4.167, 2.066, 20.62], [2.071, 4.15, 20.621], [8.3, 6.22, 20.62], [2.07, 8.289, 20.621], [8.284, 2.065, 20.634], [2.082, 2.065, 22.245], [8.297, 4.14, 22.268], [2.062, 6.219, 22.258], [8.296, 8.3, 22.268], [6.216, 2.065, 22.287], [4.155, 4.146, 22.268], [6.236, 6.219, 22.273], [4.155, 8.294, 22.268], [4.144, 2.066, 23.92], [2.071, 4.138, 23.875], [4.155, 6.219, 23.905], [2.071, 8.301, 23.875], [8.306, 2.065, 23.904], [6.226, 4.148, 23.949], [8.299, 6.22, 23.921], [6.226, 8.291, 23.949]]}}, {"contact_face": "(100)", "contact_strains_percent": [-4.2, -4.2], "area_angstrom2": 86.3, "formula": "As49Cu40Ga48In20Sc28", "electron_barrier_eV": -0.34, "hole_barrier_eV": 0.86, "interface_energy_J_per_m2": -0.11, "rough_electron_barriers_at_the_semiconductors_upper_and_lower_faces_from_the_field_in_its_middle_eV": [-0.28, -0.4], "k_mesh": [4, 4, 1], "largest_force_eV_per_angstrom": 0.069, "relaxation_settled": true, "thickest_mixed_layer_angstrom": 4.4, "contact_atoms": 92, "contact_atoms_over_3.6_angstrom_from_the_semiconductors": 62, "structure_from_the_learned_potential": {"lattice_angstrom": [[4.154, 8.308, 0.0], [-8.308, 4.154, 0.0], [-2.364, -2.619, 43.264]], "species": ["Ga", "Ga", "Ga", "Ga", "Ga", "Sc", "Sc", "Sc", "Sc", "Sc", "Cu", "Cu", "Cu", "Cu", "Cu", "Cu", "Cu", "Cu", "Ga", "Cu", "Sc", "As", "Ga", "Ga", "Ga", "Cu", "As", "Sc", "Sc", "Sc", "As", "As", "Ga", "As", "Sc", "Ga", "Ga", "Ga", "Sc", "As", "As", "As", "As", "As", "In", "In", "In", "In", "In", "As", "As", "As", "As", "As", "Ga", "Ga", "Ga", "Ga", "Ga", "As", "As", "As", "As", "As", "In", "In", "In", "In", "In", "As", "As", "As", "As", "As", "Ga", "Ga", "Ga", "Ga", "Ga", "As", "As", "As", "As", "As", "In", "In", "In", "In", "In", "As", "As", "As", "As", "As", "Ga", "Ga", "Ga", "Ga", "Ga", "As", "As", "As", "As", "As", "In", "In", "In", "In", "In", "As", "As", "As", "As", "As", "Ga", "Ga", "Ga", "Sc", "Ga", "Sc", "Ga", "As", "As", "As", "As", "Sc", "Sc", "Sc", "Sc", "Sc", "Ga", "Ga", "Ga", "Ga", "Ga", "Cu", "Cu", "Cu", "Cu", "Cu", "Cu", "Cu", "Cu", "Cu", "Cu", "Sc", "Sc", "Sc", "Sc", "Ga", "Ga", "Ga", "Ga", "Sc", "Ga", "Cu", "Cu", "Cu", "Cu", "Cu", "Cu", "Cu", "Cu", "Cu", "Cu", "Sc", "Ga", "Sc", "Ga", "Sc", "Ga", "Sc", "Ga", "Sc", "Ga", "Cu", "Cu", "Cu", "Cu", "Cu", "Cu", "Cu", "Cu", "Cu", "Cu"], "cartesian_positions_angstrom": [[-4.538, 9.249, -18.485], [-1.983, 5.939, -18.295], [1.187, 8.438, -18.301], [0.424, 2.561, -18.248], [-5.371, 3.491, -18.152], [-2.575, 3.008, -18.128], [-4.856, 6.486, -18.048], [1.023, 5.501, -18.002], [-4.198, 11.992, -17.979], [-1.794, 8.929, -17.894], [-6.605, 5.091, -16.546], [-0.352, 7.224, -16.45], [-1.092, 4.386, -16.41], [2.019, 7.658, -16.094], [1.125, 3.314, -15.975], [0.395, 9.727, -15.986], [-2.607, 6.315, -15.928], [-3.917, 4.18, -15.946], [-1.17, 1.742, -15.945], [-1.876, 11.032, -15.734], [-4.561, 9.294, -15.693], [-4.948, 6.643, -15.34], [0.813, 5.545, -15.123], [-1.762, 8.622, -15.075], [-4.027, 11.98, -15.086], [-6.433, 5.126, -14.083], [-4.165, 2.598, -13.744], [-1.809, 4.068, -13.76], [1.243, 8.195, -13.5], [-6.133, 7.934, -13.166], [-5.0, 10.63, -13.122], [-0.045, 2.096, -13.082], [-2.338, 7.158, -13.084], [-0.072, 5.961, -12.818], [-2.463, 10.161, -12.825], [-4.289, 5.482, -12.916], [-0.008, 0.09, -11.599], [0.029, 3.976, -11.26], [-3.999, 2.212, -11.033], [-1.784, 8.506, -10.737], [-6.069, 4.012, -10.594], [1.94, 8.428, -10.56], [-2.225, 4.179, -10.464], [-5.989, 8.239, -10.464], [-2.051, 6.423, -9.011], [1.992, 6.262, -8.983], [-6.137, 6.139, -8.915], [-2.256, 10.347, -8.826], [-1.986, 2.1, -8.717], [-4.207, 2.076, -7.307], [-4.085, 6.237, -7.322], [-4.291, 10.395, -7.276], [0.117, 2.058, -7.269], [-0.029, 6.245, -7.334], [-4.154, 4.154, -5.92], [-4.154, 8.308, -5.92], [0.0, 0.0, -5.92], [0.0, 4.154, -5.92], [0.0, 8.308, -5.92], [-6.231, 4.154, -4.557], [2.077, 4.154, -4.557], [2.077, 8.308, -4.557], [-2.077, 4.154, -4.557], [-2.077, 8.308, -4.557], [-2.077, 10.385, -2.96], [-6.231, 6.231, -2.96], [2.077, 6.231, -2.96], [-2.077, 2.077, -2.96], [-2.077, 6.231, -2.96], [-4.154, 2.077, -1.363], [-4.154, 6.231, -1.363], [-4.154, 10.385, -1.363], [0.0, 2.077, -1.363], [0.0, 6.231, -1.363], [-4.154, 4.154, 0.0], [-4.154, 8.308, 0.0], [0.0, 0.0, 0.0], [0.0, 4.154, 0.0], [0.0, 8.308, 0.0], [-6.231, 4.154, 1.363], [2.077, 4.154, 1.363], [2.077, 8.308, 1.363], [-2.077, 4.154, 1.363], [-2.077, 8.308, 1.363], [-2.077, 10.385, 2.96], [-6.231, 6.231, 2.96], [2.077, 6.231, 2.96], [-2.077, 2.077, 2.96], [-2.077, 6.231, 2.96], [-4.154, 2.077, 4.557], [-4.154, 6.231, 4.557], [-4.154, 10.385, 4.557], [0.0, 2.077, 4.557], [0.0, 6.231, 4.557], [-4.154, 4.154, 5.92], [-4.154, 8.308, 5.92], [0.0, 0.0, 5.92], [0.0, 4.154, 5.92], [0.0, 8.308, 5.92], [-6.23, 4.164, 7.286], [2.094, 4.127, 7.318], [2.073, 8.267, 7.304], [-2.082, 4.17, 7.295], [-2.086, 8.298, 7.301], [-2.074, 2.066, 8.834], [-2.136, 10.398, 8.852], [-2.023, 6.237, 8.904], [-6.241, 6.201, 8.916], [2.066, 6.19, 8.921], [-4.119, 6.208, 10.477], [-0.046, 2.133, 10.493], [0.027, 6.309, 10.548], [-0.017, 10.146, 10.556], [-4.194, 10.644, 10.582], [-4.006, 4.017, 11.618], [-0.059, 4.202, 11.775], [-0.336, 0.345, 12.18], [-2.198, 10.278, 12.233], [0.576, 8.13, 12.256], [-4.125, 6.545, 13.071], [-4.858, 10.334, 13.181], [-6.152, 4.485, 13.19], [1.978, 4.16, 13.215], [-2.104, 4.101, 13.253], [-1.779, 7.96, 13.379], [2.22, 8.359, 14.669], [-1.267, 5.911, 15.099], [-4.309, 3.519, 15.099], [-6.819, 6.525, 15.186], [-3.568, 9.042, 15.329], [1.756, 5.366, 15.461], [-1.457, 2.942, 15.486], [-7.237, 3.638, 15.49], [-0.703, 8.799, 15.498], [-4.024, 6.264, 15.799], [-0.398, 1.076, 16.708], [-3.094, 1.611, 16.737], [0.629, 7.15, 16.73], [3.318, 6.779, 16.768], [0.114, 4.208, 16.878], [-1.78, 10.472, 16.914], [-2.699, 4.581, 17.061], [-5.357, 7.897, 17.057], [-5.634, 4.906, 17.075], [-2.266, 7.458, 17.107], [1.776, 5.465, 18.555], [-7.403, 3.718, 18.552], [-1.469, 2.817, 18.55], [-0.599, 8.756, 18.58], [-3.587, 9.177, 18.56], [2.21, 8.303, 18.571], [-6.947, 6.621, 18.609], [-4.376, 3.3, 18.632], [-4.008, 6.247, 18.703], [-1.062, 5.815, 18.636], [-4.859, 10.799, 20.226], [-0.286, 1.199, 20.271], [-3.122, 1.645, 20.251], [-2.691, 4.488, 20.185], [-5.719, 4.897, 20.197], [-5.295, 7.99, 20.19], [0.133, 4.165, 20.227], [0.558, 7.078, 20.252], [-2.273, 7.556, 20.182], [-1.93, 10.393, 20.2], [-6.889, 6.642, 21.818], [1.812, 5.402, 21.862], [-1.129, 5.851, 21.858], [-0.68, 8.726, 21.921], [-3.576, 9.152, 21.838], [-7.332, 3.728, 21.873], [2.208, 8.268, 21.901], [-1.509, 2.911, 21.872], [-4.394, 3.289, 21.85], [-4.001, 6.228, 21.72], [-0.295, 1.226, 23.437], [0.134, 4.179, 23.412], [-2.807, 4.624, 23.545], [-2.507, 7.415, 23.519], [-5.182, 7.898, 23.462], [-4.829, 10.755, 23.589], [0.591, 6.984, 23.552], [-3.115, 1.666, 23.568], [-1.969, 10.426, 23.5], [-5.546, 5.008, 23.433]]}, "structure_relaxed_in_r2scan": {"lattice_angstrom": [[4.154, 8.308, 0.0], [-8.308, 4.154, 0.0], [-2.385, -2.577, 43.286]], "species": ["Ga", "Ga", "Ga", "Ga", "Ga", "Sc", "Sc", "Sc", "Sc", "Sc", "Cu", "Cu", "Cu", "Cu", "Cu", "Cu", "Cu", "Cu", "Ga", "Cu", "Sc", "As", "Ga", "Ga", "Ga", "Cu", "As", "Sc", "Sc", "Sc", "As", "As", "Ga", "As", "Sc", "Ga", "Ga", "Ga", "Sc", "As", "As", "As", "As", "As", "In", "In", "In", "In", "In", "As", "As", "As", "As", "As", "Ga", "Ga", "Ga", "Ga", "Ga", "As", "As", "As", "As", "As", "In", "In", "In", "In", "In", "As", "As", "As", "As", "As", "Ga", "Ga", "Ga", "Ga", "Ga", "As", "As", "As", "As", "As", "In", "In", "In", "In", "In", "As", "As", "As", "As", "As", "Ga", "Ga", "Ga", "Ga", "Ga", "As", "As", "As", "As", "As", "In", "In", "In", "In", "In", "As", "As", "As", "As", "As", "Ga", "Ga", "Ga", "Sc", "Ga", "Sc", "Ga", "As", "As", "As", "As", "Sc", "Sc", "Sc", "Sc", "Sc", "Ga", "Ga", "Ga", "Ga", "Ga", "Cu", "Cu", "Cu", "Cu", "Cu", "Cu", "Cu", "Cu", "Cu", "Cu", "Sc", "Sc", "Sc", "Sc", "Ga", "Ga", "Ga", "Ga", "Sc", "Ga", "Cu", "Cu", "Cu", "Cu", "Cu", "Cu", "Cu", "Cu", "Cu", "Cu", "Sc", "Ga", "Sc", "Ga", "Sc", "Ga", "Sc", "Ga", "Sc", "Ga", "Cu", "Cu", "Cu", "Cu", "Cu", "Cu", "Cu", "Cu", "Cu", "Cu"], "cartesian_positions_angstrom": [[-4.502, 9.209, -18.514], [-1.972, 5.901, -18.305], [1.232, 8.386, -18.319], [0.453, 2.542, -18.288], [-5.347, 3.446, -18.201], [-2.533, 2.951, -18.175], [-4.84, 6.467, -18.066], [1.07, 5.461, -17.987], [-4.201, 11.955, -17.992], [-1.741, 8.866, -17.896], [-6.548, 5.017, -16.592], [-0.311, 7.142, -16.399], [-1.075, 4.382, -16.458], [2.039, 7.6, -16.066], [1.029, 3.2, -15.959], [0.477, 9.682, -15.957], [-2.61, 6.322, -15.935], [-3.856, 4.152, -16.093], [-1.167, 1.673, -15.958], [-1.799, 10.983, -15.767], [-4.482, 9.244, -15.694], [-4.966, 6.617, -15.376], [0.921, 5.477, -15.093], [-1.692, 8.588, -15.075], [-3.99, 11.924, -15.136], [-6.584, 5.286, -14.171], [-4.204, 2.669, -13.688], [-1.798, 4.01, -13.882], [1.103, 8.221, -13.415], [-6.076, 7.905, -13.151], [-5.074, 10.667, -13.177], [-0.118, 2.081, -12.967], [-2.62, 6.988, -13.396], [-0.185, 5.927, -12.894], [-2.51, 10.116, -12.863], [-4.518, 5.289, -12.76], [-0.036, 0.035, -11.577], [0.006, 3.993, -11.276], [-4.043, 2.269, -10.994], [-1.808, 8.568, -10.697], [-6.063, 4.079, -10.571], [1.91, 8.433, -10.525], [-2.216, 4.192, -10.398], [-6.012, 8.292, -10.454], [-2.051, 6.47, -9.034], [1.979, 6.284, -8.96], [-6.138, 6.193, -8.917], [-2.218, 10.364, -8.812], [-1.986, 2.108, -8.704], [-4.194, 2.083, -7.267], [-4.079, 6.249, -7.312], [-4.275, 10.403, -7.269], [0.119, 2.06, -7.253], [-0.049, 6.247, -7.311], [-4.154, 4.154, -5.92], [-4.154, 8.308, -5.92], [0.0, 0.0, -5.92], [0.0, 4.154, -5.92], [0.0, 8.308, -5.92], [-6.231, 4.154, -4.557], [2.077, 4.154, -4.557], [2.077, 8.308, -4.557], [-2.077, 4.154, -4.557], [-2.077, 8.308, -4.557], [-2.077, 10.385, -2.96], [-6.231, 6.231, -2.96], [2.077, 6.231, -2.96], [-2.077, 2.077, -2.96], [-2.077, 6.231, -2.96], [-4.154, 2.077, -1.363], [-4.154, 6.231, -1.363], [-4.154, 10.385, -1.363], [0.0, 2.077, -1.363], [0.0, 6.231, -1.363], [-4.154, 4.154, 0.0], [-4.154, 8.308, 0.0], [0.0, 0.0, 0.0], [0.0, 4.154, 0.0], [0.0, 8.308, 0.0], [-6.231, 4.154, 1.363], [2.077, 4.154, 1.363], [2.077, 8.308, 1.363], [-2.077, 4.154, 1.363], [-2.077, 8.308, 1.363], [-2.077, 10.385, 2.96], [-6.231, 6.231, 2.96], [2.077, 6.231, 2.96], [-2.077, 2.077, 2.96], [-2.077, 6.231, 2.96], [-4.154, 2.077, 4.557], [-4.154, 6.231, 4.557], [-4.154, 10.385, 4.557], [0.0, 2.077, 4.557], [0.0, 6.231, 4.557], [-4.154, 4.154, 5.92], [-4.154, 8.308, 5.92], [0.0, 0.0, 5.92], [0.0, 4.154, 5.92], [0.0, 8.308, 5.92], [-6.233, 4.152, 7.266], [2.091, 4.131, 7.3], [2.072, 8.273, 7.285], [-2.078, 4.161, 7.284], [-2.088, 8.307, 7.284], [-2.082, 2.061, 8.856], [-2.154, 10.399, 8.872], [-2.0, 6.237, 8.892], [-6.262, 6.191, 8.904], [2.071, 6.196, 8.92], [-4.117, 6.197, 10.408], [-0.045, 2.148, 10.489], [0.038, 6.342, 10.546], [-0.04, 10.129, 10.538], [-4.207, 10.735, 10.564], [-4.021, 4.012, 11.573], [-0.046, 4.228, 11.76], [-0.315, 0.402, 12.268], [-2.235, 10.284, 12.223], [0.579, 8.148, 12.299], [-4.109, 6.525, 13.023], [-4.956, 10.33, 13.156], [-6.094, 4.459, 13.172], [2.009, 4.06, 13.169], [-2.113, 4.117, 13.217], [-1.789, 7.976, 13.383], [2.238, 8.336, 14.68], [-1.277, 5.913, 15.084], [-4.336, 3.512, 15.082], [-6.804, 6.528, 15.166], [-3.552, 9.058, 15.285], [1.759, 5.378, 15.417], [-1.454, 2.944, 15.468], [-7.249, 3.656, 15.53], [-0.68, 8.788, 15.52], [-4.021, 6.262, 15.765], [-0.402, 1.088, 16.719], [-3.098, 1.657, 16.752], [0.606, 7.097, 16.739], [3.333, 6.738, 16.796], [0.116, 4.236, 16.846], [-1.788, 10.468, 16.916], [-2.706, 4.561, 17.04], [-5.347, 7.92, 17.024], [-5.624, 4.911, 17.068], [-2.278, 7.471, 17.087], [1.777, 5.448, 18.567], [-7.385, 3.734, 18.558], [-1.459, 2.843, 18.544], [-0.608, 8.738, 18.557], [-3.592, 9.181, 18.548], [2.217, 8.298, 18.566], [-6.929, 6.646, 18.618], [-4.368, 3.288, 18.626], [-4.001, 6.251, 18.67], [-1.069, 5.815, 18.635], [-4.837, 10.78, 20.22], [-0.265, 1.217, 20.267], [-3.13, 1.647, 20.227], [-2.699, 4.5, 20.18], [-5.685, 4.906, 20.195], [-5.266, 7.991, 20.196], [0.127, 4.168, 20.256], [0.553, 7.085, 20.254], [-2.284, 7.562, 20.17], [-1.925, 10.374, 20.186], [-6.878, 6.642, 21.823], [1.826, 5.404, 21.847], [-1.124, 5.86, 21.856], [-0.672, 8.727, 21.918], [-3.562, 9.154, 21.865], [-7.32, 3.724, 21.853], [2.218, 8.28, 21.875], [-1.518, 2.91, 21.851], [-4.394, 3.284, 21.849], [-3.989, 6.232, 21.714], [-0.298, 1.237, 23.421], [0.13, 4.188, 23.392], [-2.781, 4.589, 23.546], [-2.514, 7.385, 23.53], [-5.16, 7.894, 23.478], [-4.847, 10.766, 23.603], [0.632, 6.976, 23.538], [-3.091, 1.698, 23.582], [-1.969, 10.451, 23.511], [-5.524, 5.001, 23.44]]}}, {"contact_face": "(110)", "contact_strains_percent": [1.6, -4.2], "area_angstrom2": 103.5, "formula": "As61Cu49Ga57In24Sc29", "electron_barrier_eV": -0.27, "hole_barrier_eV": 0.79, "interface_energy_J_per_m2": 0.05, "rough_electron_barriers_at_the_semiconductors_upper_and_lower_faces_from_the_field_in_its_middle_eV": [-0.46, -0.08], "k_mesh": [4, 2, 1], "largest_force_eV_per_angstrom": 0.055, "relaxation_settled": true, "thickest_mixed_layer_angstrom": 0.7, "contact_atoms": 105, "contact_atoms_over_3.6_angstrom_from_the_semiconductors": 76, "structure_from_the_learned_potential": {"lattice_angstrom": [[8.308, 0.0, 0.0], [0.0, 12.462, 0.0], [-2.174, 4.872, 43.63]], "species": ["Ga", "Sc", "Ga", "Ga", "Ga", "Cu", "Cu", "Cu", "Sc", "Cu", "Cu", "Cu", "Sc", "Sc", "Cu", "Cu", "As", "Cu", "Ga", "Ga", "Ga", "Sc", "Sc", "Sc", "Sc", "As", "As", "As", "As", "As", "As", "Ga", "Ga", "Ga", "Ga", "Ga", "Ga", "As", "As", "As", "As", "As", "As", "In", "In", "In", "In", "In", "In", "As", "As", "As", "As", "As", "As", "Ga", "Ga", "Ga", "Ga", "Ga", "Ga", "As", "As", "As", "As", "As", "As", "In", "In", "In", "In", "In", "In", "As", "As", "As", "As", "As", "As", "Ga", "Ga", "Ga", "Ga", "Ga", "Ga", "As", "As", "As", "As", "As", "As", "In", "In", "In", "In", "In", "In", "As", "As", "As", "As", "As", "As", "Ga", "Ga", "Ga", "Ga", "Ga", "Ga", "As", "As", "As", "As", "As", "As", "In", "In", "In", "In", "In", "In", "As", "As", "As", "As", "As", "As", "Ga", "Ga", "Ga", "Ga", "Ga", "Ga", "As", "As", "Sc", "As", "As", "As", "As", "Sc", "Sc", "Cu", "Cu", "Cu", "Sc", "Cu", "Sc", "Cu", "Cu", "Cu", "Cu", "Ga", "Ga", "Ga", "Ga", "Cu", "Cu", "Cu", "Cu", "Cu", "Sc", "Sc", "Sc", "Ga", "Ga", "Cu", "Ga", "Sc", "Cu", "Cu", "Ga", "Sc", "Sc", "Sc", "Sc", "Ga", "Ga", "Ga", "Ga", "Cu", "Cu", "Cu", "Cu", "Cu", "Cu", "Cu", "Cu", "Sc", "Sc", "Sc", "Sc", "Ga", "Ga", "Ga", "Ga", "Cu", "Cu", "Cu", "Cu", "Cu", "Cu", "Cu", "Cu", "Sc", "Sc", "Sc", "Sc", "Ga", "Ga", "Ga", "Ga", "Cu", "Cu", "Cu", "Cu", "Cu", "Cu", "Cu", "Cu"], "cartesian_positions_angstrom": [[4.146, 11.511, -17.048], [8.279, 8.528, -17.289], [8.306, 11.503, -17.106], [4.191, 5.342, -17.059], [8.339, 5.243, -17.082], [2.122, 10.041, -17.257], [2.066, 6.712, -17.324], [6.197, 10.157, -17.02], [4.201, 8.364, -16.89], [6.237, 3.801, -16.951], [6.231, 0.504, -16.898], [6.307, 6.674, -17.053], [8.355, 2.124, -16.634], [4.12, 2.104, -16.539], [2.114, 3.883, -16.885], [2.073, 0.386, -16.753], [1.936, 8.336, -15.408], [8.214, 6.952, -15.279], [6.411, 8.558, -15.101], [6.254, 2.146, -14.853], [2.064, 2.122, -14.782], [2.023, 10.966, -14.747], [6.199, 11.382, -14.672], [2.257, 5.649, -14.754], [6.213, 5.354, -14.677], [8.289, 2.029, -13.351], [4.177, 2.131, -13.358], [4.164, 10.414, -13.291], [8.212, 10.32, -13.282], [4.272, 6.325, -13.22], [0.105, 6.135, -13.11], [4.137, -0.022, -11.881], [8.247, 12.361, -11.866], [4.187, 4.247, -11.863], [4.183, 8.384, -11.827], [8.305, 4.065, -11.819], [0.01, 8.292, -11.801], [2.045, 0.032, -10.527], [6.196, 0.049, -10.483], [2.099, 4.116, -10.5], [6.235, 4.11, -10.464], [2.1, 8.332, -10.479], [6.244, 8.328, -10.461], [2.079, 6.233, -8.909], [2.079, 10.412, -8.896], [6.234, 6.234, -8.892], [6.232, 10.411, -8.883], [2.076, 2.07, -8.874], [6.221, 2.076, -8.836], [0.004, 10.398, -7.292], [8.314, 2.077, -7.279], [8.315, 6.227, -7.298], [4.152, 10.395, -7.292], [4.14, 2.072, -7.273], [4.152, 6.223, -7.299], [0.0, 0.0, -5.92], [8.308, 4.154, -5.92], [8.308, 8.308, -5.92], [4.154, 12.462, -5.92], [4.154, 4.154, -5.92], [4.154, 8.308, -5.92], [6.231, 0.0, -4.557], [6.231, 4.154, -4.557], [6.231, 8.308, -4.557], [2.077, 12.462, -4.557], [2.077, 4.154, -4.557], [2.077, 8.308, -4.557], [6.231, 10.385, -2.96], [6.231, 2.077, -2.96], [6.231, 6.231, -2.96], [2.077, 10.385, -2.96], [2.077, 2.077, -2.96], [2.077, 6.231, -2.96], [0.0, 10.385, -1.363], [8.308, 2.077, -1.363], [8.308, 6.231, -1.363], [4.154, 10.385, -1.363], [4.154, 2.077, -1.363], [4.154, 6.231, -1.363], [0.0, 0.0, 0.0], [8.308, 4.154, 0.0], [8.308, 8.308, 0.0], [4.154, 12.462, 0.0], [4.154, 4.154, 0.0], [4.154, 8.308, 0.0], [6.231, 0.0, 1.363], [6.231, 4.154, 1.363], [6.231, 8.308, 1.363], [2.077, 12.462, 1.363], [2.077, 4.154, 1.363], [2.077, 8.308, 1.363], [6.231, 10.385, 2.96], [6.231, 2.077, 2.96], [6.231, 6.231, 2.96], [2.077, 10.385, 2.96], [2.077, 2.077, 2.96], [2.077, 6.231, 2.96], [0.0, 10.385, 4.557], [8.308, 2.077, 4.557], [8.308, 6.231, 4.557], [4.154, 10.385, 4.557], [4.154, 2.077, 4.557], [4.154, 6.231, 4.557], [0.0, 0.0, 5.92], [8.308, 4.154, 5.92], [8.308, 8.308, 5.92], [4.154, 12.462, 5.92], [4.154, 4.154, 5.92], [4.154, 8.308, 5.92], [6.24, 0.04, 7.287], [6.232, 4.143, 7.324], [6.234, 8.245, 7.295], [2.065, 12.536, 7.28], [2.079, 4.155, 7.334], [2.076, 8.234, 7.302], [2.008, 10.396, 8.715], [6.282, 10.374, 8.763], [6.267, 6.197, 8.936], [6.249, 2.082, 8.934], [2.063, 6.195, 8.976], [2.015, 2.104, 8.954], [4.126, 10.532, 10.22], [8.322, 10.356, 10.38], [4.14, 2.017, 10.536], [4.193, 6.2, 10.606], [-0.007, 6.15, 10.622], [8.27, 2.08, 10.629], [4.144, 8.605, 11.599], [0.091, 8.323, 11.778], [8.294, 12.362, 11.821], [4.118, 12.377, 11.848], [4.101, 3.929, 12.02], [8.24, 4.118, 12.094], [6.233, 8.576, 13.117], [2.192, 8.314, 13.205], [4.585, 6.471, 13.391], [6.202, 12.37, 13.247], [2.043, 12.34, 13.256], [2.061, 4.093, 13.504], [6.149, 4.137, 13.686], [8.124, 10.353, 14.348], [4.151, 10.366, 14.345], [2.012, 1.926, 14.666], [2.058, 6.211, 14.68], [6.114, 1.97, 14.685], [0.141, 4.007, 15.596], [6.089, 8.276, 15.449], [3.864, 3.979, 15.706], [6.17, 5.636, 15.706], [1.99, 8.629, 15.541], [6.138, 12.073, 15.553], [1.988, 11.925, 15.55], [8.272, 6.911, 15.786], [8.217, 1.214, 15.796], [4.069, 1.191, 15.837], [4.016, 6.851, 16.034], [8.187, 9.06, 16.86], [8.218, 11.546, 16.937], [4.053, 11.531, 16.959], [4.066, 9.069, 16.918], [8.151, 5.467, 17.933], [1.978, 0.96, 17.763], [1.941, 7.189, 17.868], [6.142, 0.912, 17.822], [6.136, 10.29, 17.446], [6.115, 4.059, 17.906], [8.19, 2.634, 17.985], [1.975, 10.282, 17.545], [6.157, 7.296, 17.901], [4.079, 5.498, 18.09], [4.075, 2.615, 18.037], [1.978, 4.085, 18.038], [8.229, 4.054, 20.172], [8.204, 10.226, 19.513], [4.036, 4.018, 20.235], [4.061, 10.218, 19.552], [4.061, 0.902, 19.999], [4.061, 7.13, 20.092], [8.204, 0.906, 19.988], [8.205, 7.113, 20.038], [1.982, 8.615, 20.129], [1.967, 2.391, 20.02], [6.128, 8.65, 20.194], [6.144, 2.438, 20.025], [6.117, 5.658, 20.068], [6.134, 11.792, 20.007], [1.997, 5.702, 20.188], [1.978, 11.841, 19.98], [6.119, 0.818, 22.175], [6.168, 7.19, 22.383], [1.994, 0.838, 22.197], [1.951, 7.254, 22.43], [1.983, 10.26, 22.109], [1.98, 3.996, 22.322], [6.132, 10.226, 22.192], [6.134, 4.077, 22.253], [8.246, 5.604, 22.268], [8.206, 11.626, 21.912], [4.028, 5.635, 22.315], [4.062, 11.608, 21.92], [4.074, 2.428, 22.3], [4.062, 8.854, 21.886], [8.196, 2.448, 22.249], [8.207, 8.889, 21.799], [3.994, 10.089, 24.284], [4.029, 3.995, 24.41], [8.281, 10.005, 24.23], [8.239, 4.062, 24.391], [8.205, 7.045, 24.636], [8.186, 0.788, 24.259], [4.064, 7.067, 24.557], [4.052, 0.789, 24.385], [6.161, 2.453, 24.246], [6.119, 8.45, 24.761], [1.95, 2.27, 24.5], [1.997, 8.38, 24.91], [1.944, 11.818, 24.444], [2.002, 5.687, 24.696], [6.163, 11.642, 24.371], [6.109, 5.654, 24.643]]}, "structure_relaxed_in_r2scan": {"lattice_angstrom": [[8.308, 0.0, 0.0], [0.0, 12.462, 0.0], [-2.172, 4.883, 43.614]], "species": ["Ga", "Sc", "Ga", "Ga", "Ga", "Cu", "Cu", "Cu", "Sc", "Cu", "Cu", "Cu", "Sc", "Sc", "Cu", "Cu", "As", "Cu", "Ga", "Ga", "Ga", "Sc", "Sc", "Sc", "Sc", "As", "As", "As", "As", "As", "As", "Ga", "Ga", "Ga", "Ga", "Ga", "Ga", "As", "As", "As", "As", "As", "As", "In", "In", "In", "In", "In", "In", "As", "As", "As", "As", "As", "As", "Ga", "Ga", "Ga", "Ga", "Ga", "Ga", "As", "As", "As", "As", "As", "As", "In", "In", "In", "In", "In", "In", "As", "As", "As", "As", "As", "As", "Ga", "Ga", "Ga", "Ga", "Ga", "Ga", "As", "As", "As", "As", "As", "As", "In", "In", "In", "In", "In", "In", "As", "As", "As", "As", "As", "As", "Ga", "Ga", "Ga", "Ga", "Ga", "Ga", "As", "As", "As", "As", "As", "As", "In", "In", "In", "In", "In", "In", "As", "As", "As", "As", "As", "As", "Ga", "Ga", "Ga", "Ga", "Ga", "Ga", "As", "As", "Sc", "As", "As", "As", "As", "Sc", "Sc", "Cu", "Cu", "Cu", "Sc", "Cu", "Sc", "Cu", "Cu", "Cu", "Cu", "Ga", "Ga", "Ga", "Ga", "Cu", "Cu", "Cu", "Cu", "Cu", "Sc", "Sc", "Sc", "Ga", "Ga", "Cu", "Ga", "Sc", "Cu", "Cu", "Ga", "Sc", "Sc", "Sc", "Sc", "Ga", "Ga", "Ga", "Ga", "Cu", "Cu", "Cu", "Cu", "Cu", "Cu", "Cu", "Cu", "Sc", "Sc", "Sc", "Sc", "Ga", "Ga", "Ga", "Ga", "Cu", "Cu", "Cu", "Cu", "Cu", "Cu", "Cu", "Cu", "Sc", "Sc", "Sc", "Sc", "Ga", "Ga", "Ga", "Ga", "Cu", "Cu", "Cu", "Cu", "Cu", "Cu", "Cu", "Cu"], "cartesian_positions_angstrom": [[4.152, 11.51, -17.064], [8.288, 8.545, -17.285], [8.3, 11.496, -17.116], [4.194, 5.366, -17.062], [8.334, 5.251, -17.106], [2.123, 10.042, -17.257], [2.056, 6.736, -17.319], [6.188, 10.114, -17.052], [4.194, 8.372, -16.905], [6.234, 3.811, -16.953], [6.237, 0.504, -16.908], [6.322, 6.719, -17.076], [8.35, 2.128, -16.671], [4.128, 2.094, -16.582], [2.12, 3.882, -16.88], [2.07, 0.389, -16.743], [1.949, 8.344, -15.379], [8.237, 6.94, -15.302], [6.386, 8.503, -15.115], [6.254, 2.166, -14.851], [2.066, 2.14, -14.797], [2.022, 10.981, -14.766], [6.175, 11.336, -14.733], [2.259, 5.65, -14.773], [6.18, 5.407, -14.726], [8.294, 2.027, -13.351], [4.171, 2.112, -13.355], [4.155, 10.412, -13.261], [8.213, 10.337, -13.274], [4.247, 6.291, -13.174], [0.087, 6.129, -13.114], [4.144, -0.013, -11.889], [8.252, 12.374, -11.879], [4.181, 4.205, -11.868], [4.166, 8.375, -11.836], [8.302, 4.05, -11.839], [0.008, 8.286, -11.84], [2.049, 0.037, -10.522], [6.202, 0.051, -10.476], [2.092, 4.107, -10.492], [6.234, 4.102, -10.46], [2.086, 8.328, -10.479], [6.24, 8.323, -10.474], [2.076, 6.224, -8.919], [2.078, 10.414, -8.907], [6.234, 6.228, -8.905], [6.233, 10.407, -8.898], [2.075, 2.066, -8.87], [6.226, 2.072, -8.834], [0.004, 10.395, -7.289], [8.314, 2.076, -7.262], [8.312, 6.228, -7.294], [4.153, 10.393, -7.289], [4.142, 2.073, -7.261], [4.151, 6.225, -7.296], [0.0, 0.0, -5.92], [8.308, 4.154, -5.92], [8.308, 8.308, -5.92], [4.154, 12.462, -5.92], [4.154, 4.154, -5.92], [4.154, 8.308, -5.92], [6.231, 0.0, -4.557], [6.231, 4.154, -4.557], [6.231, 8.308, -4.557], [2.077, 12.462, -4.557], [2.077, 4.154, -4.557], [2.077, 8.308, -4.557], [6.231, 10.385, -2.96], [6.231, 2.077, -2.96], [6.231, 6.231, -2.96], [2.077, 10.385, -2.96], [2.077, 2.077, -2.96], [2.077, 6.231, -2.96], [0.0, 10.385, -1.363], [8.308, 2.077, -1.363], [8.308, 6.231, -1.363], [4.154, 10.385, -1.363], [4.154, 2.077, -1.363], [4.154, 6.231, -1.363], [0.0, 0.0, 0.0], [8.308, 4.154, 0.0], [8.308, 8.308, 0.0], [4.154, 12.462, 0.0], [4.154, 4.154, 0.0], [4.154, 8.308, 0.0], [6.231, 0.0, 1.363], [6.231, 4.154, 1.363], [6.231, 8.308, 1.363], [2.077, 12.462, 1.363], [2.077, 4.154, 1.363], [2.077, 8.308, 1.363], [6.231, 10.385, 2.96], [6.231, 2.077, 2.96], [6.231, 6.231, 2.96], [2.077, 10.385, 2.96], [2.077, 2.077, 2.96], [2.077, 6.231, 2.96], [0.0, 10.385, 4.557], [8.308, 2.077, 4.557], [8.308, 6.231, 4.557], [4.154, 10.385, 4.557], [4.154, 2.077, 4.557], [4.154, 6.231, 4.557], [0.0, 0.0, 5.92], [8.308, 4.154, 5.92], [8.308, 8.308, 5.92], [4.154, 12.462, 5.92], [4.154, 4.154, 5.92], [4.154, 8.308, 5.92], [6.239, 0.038, 7.269], [6.23, 4.14, 7.313], [6.232, 8.241, 7.273], [2.065, 12.534, 7.267], [2.08, 4.153, 7.328], [2.078, 8.235, 7.282], [2.018, 10.391, 8.722], [6.287, 10.368, 8.758], [6.255, 6.197, 8.95], [6.252, 2.075, 8.946], [2.069, 6.199, 8.99], [2.018, 2.097, 8.976], [4.14, 10.522, 10.197], [8.323, 10.347, 10.356], [4.146, 1.991, 10.543], [4.188, 6.217, 10.608], [-0.008, 6.162, 10.614], [8.269, 2.049, 10.637], [4.127, 8.611, 11.606], [0.101, 8.338, 11.786], [8.293, 12.317, 11.84], [4.127, 12.338, 11.861], [4.111, 3.918, 12.039], [8.242, 4.111, 12.094], [6.246, 8.662, 13.118], [2.179, 8.277, 13.224], [4.684, 6.497, 13.42], [6.205, 12.371, 13.247], [2.047, 12.314, 13.248], [2.044, 4.07, 13.491], [6.165, 4.118, 13.683], [8.107, 10.376, 14.522], [4.134, 10.364, 14.468], [2.013, 1.914, 14.598], [2.075, 6.192, 14.627], [6.115, 1.952, 14.616], [0.165, 3.999, 15.631], [6.097, 8.243, 15.436], [3.859, 3.971, 15.706], [6.178, 5.59, 15.711], [1.982, 8.61, 15.559], [6.137, 12.08, 15.573], [1.99, 11.973, 15.568], [8.277, 6.908, 15.768], [8.218, 1.219, 15.804], [4.068, 1.198, 15.836], [4.021, 6.851, 16.017], [8.182, 9.034, 16.917], [8.22, 11.557, 17.001], [4.057, 11.544, 17.011], [4.076, 9.06, 16.938], [8.147, 5.472, 17.912], [1.978, 0.971, 17.775], [1.95, 7.169, 17.867], [6.14, 0.944, 17.814], [6.138, 10.309, 17.53], [6.119, 4.063, 17.925], [8.198, 2.638, 17.972], [1.978, 10.283, 17.579], [6.161, 7.281, 17.886], [4.087, 5.499, 18.066], [4.072, 2.625, 18.018], [1.98, 4.099, 18.047], [8.219, 4.057, 20.156], [8.207, 10.234, 19.563], [4.047, 4.02, 20.212], [4.065, 10.23, 19.587], [4.06, 0.916, 20.016], [4.06, 7.131, 20.077], [8.209, 0.916, 19.996], [8.209, 7.105, 20.045], [1.985, 8.617, 20.126], [1.967, 2.394, 20.013], [6.135, 8.638, 20.182], [6.146, 2.421, 20.005], [6.116, 5.67, 20.041], [6.136, 11.82, 19.995], [2.001, 5.696, 20.179], [1.981, 11.856, 19.991], [6.127, 0.826, 22.163], [6.151, 7.188, 22.36], [1.989, 0.845, 22.187], [1.969, 7.254, 22.396], [1.982, 10.266, 22.125], [1.98, 3.992, 22.301], [6.139, 10.236, 22.18], [6.136, 4.077, 22.237], [8.252, 5.615, 22.253], [8.21, 11.632, 21.943], [4.024, 5.625, 22.286], [4.063, 11.619, 21.933], [4.075, 2.436, 22.294], [4.064, 8.869, 21.874], [8.196, 2.462, 22.25], [8.211, 8.876, 21.815], [4.016, 10.095, 24.274], [4.034, 4.016, 24.388], [8.27, 10.036, 24.241], [8.241, 4.068, 24.383], [8.21, 7.056, 24.574], [8.194, 0.809, 24.249], [4.071, 7.08, 24.525], [4.06, 0.799, 24.353], [6.164, 2.46, 24.227], [6.132, 8.462, 24.73], [1.959, 2.277, 24.481], [1.994, 8.412, 24.881], [1.951, 11.823, 24.435], [2.004, 5.703, 24.663], [6.164, 11.672, 24.363], [6.118, 5.664, 24.62]]}}], "notes_on_the_results": {"notes": ["the chemical potentials given are in the middle of the range that the two crystals allow; the search could add or remove atoms at those, as if from a reservoir, and the interface energy includes what that gained; had the two crystals been their only source, with pure elements left over, the same cells would give about 0.7 J/m², or less if those elements reacted in turn", "at electron barriers under 0.17 eV the Fermi level is inside r²SCAN's own conduction band, whose electrons may hold the barrier up", "in 1 of its 3 cells the two crystals have mixed, so the interface isn't abrupt: the barrier there is that of the mixed layer found, and not of the contact's own crystal and face, and the interface energy includes the heat of that reaction, as far as this thin cell and short search let it go", "the calculated gap is 0.2 to 0.4 eV narrower than the measured one"]}, "run_times": ["structure search with the learned potential PET-MAD, 3 runs (152 to 220 atoms): 479 to 827 s each on 16 vCPUs (AMD EPYC).", "r²SCAN relaxation in our DFT code (152 atoms): 272 s on 16 vCPUs (Intel Xeon).", "r²SCAN single point in our DFT code (152 atoms): 426 s on 60 vCPUs (AMD EPYC).", "r²SCAN relaxation in our DFT code, 2 runs (185 to 220 atoms): 268 to 976 s each on 60 vCPUs (AMD EPYC, Intel Xeon).", "r²SCAN single point in our DFT code, 2 runs (185 to 220 atoms): 197 to 250 s each on 60 vCPUs (AMD EPYC)."]}